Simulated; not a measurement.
{"formula": "KLiY2O4", "space_group": "Cmcm", "property": "effective masses", "method": {"name": "r²SCAN without spin–orbit coupling or phonons, as the bare bands' conductivity masses, averaged over each edge's carriers at 300 K", "program": "The DFT code and BoltzTraP2 26.3.1", "known_error": "We have no test on bands as narrow as its holes', whose masses depend strongly on the functional, and whose real carriers often hop as small polarons, while in our tests the electrons' masses of 12 semiconductors were 8% off HSE06's."}, "notes": ["A carrier's mass is the harmonic mean over directions.", "The distance to the next band is the least at one k-point, among the states within 0.1 eV of the edge.", "Coordinates of k are in the reciprocal axes of the conventional cell.", "The remaining notes are on the crystal's structure and ground state.", "The gap in r²SCAN is typically 20 to 30% too narrow, by our tests."], "structure": {"cell": {"a": 3.431, "b": 11.446, "c": 11.528}, "sites": [["K", "4c", 0, 0.0995, 0.25], ["Li", "4c", 0, 0.8203, 0.25], ["Y", "8f", 0, 0.3661, 0.0591], ["O", "4a", 0, 0, 0], ["O", "4c", 0, 0.4054, 0.25], ["O", "8f", 0, 0.2529, 0.6024]], "relaxed_in": "r²SCAN", "starting_structure": "a calculated one from the Alexandria database"}, "values": {"electron_mass_mₑ": 0.83, "electron_masses_by_direction_mₑ": {"along a": 0.49, "along b": 0.98, "along c": 1.9}, "electron_density_of_states_mass_mₑ": 0.94, "effective_density_of_conduction_states_at_300_K_per_cm3": 2.3e+19, "conduction_bottom_at": "zone-boundary point k = (0, 1, 0)", "distance_to_the_next_conduction_band_eV": 0.1, "hole_mass_mₑ": 3.6, "hole_masses_by_direction_mₑ": {"along c": 1.7, "along a": 5.9, "along b": 13}, "hole_density_of_states_mass_mₑ": 6.9, "effective_density_of_valence_states_at_300_K_per_cm3": 4.6e+20, "valence_top_at": "near k = (0, 1, 0.33)", "distance_to_the_next_valence_band_eV": 0.0}, "ground_state": {"method": "r²SCAN", "program": "dft", "energy_above_hull_meV_per_atom": 3, "magnetic_order": "none"}, "run_times": {"this_property": ["r²SCAN single point with band energies, 2 runs (16 atoms, 48 k-points): 9 s (bands at 1 k-point) and 16 s (bands at 54 k-points) on 4 vCPUs (Intel Xeon).", "r²SCAN single point with band energies, 5 runs (16 atoms, 48 k-points): from 10 s (bands at 227 k-points) to 23 s (bands at 251 k-points) on 16 vCPUs (Intel Xeon), summing to 77 s.", "BoltzTraP2, band interpolation and Boltzmann transport (16 atoms, 8 bands, 752 irreducible k-points): 27 s on 4 vCPUs (AMD EPYC).", "Together these used 24 vCPU-minutes."]}}